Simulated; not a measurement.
{"formula": "WFe4Rh", "space_group": "F-43m", "property": "plasma frequency and Fermi velocity", "method": {"name": "r²SCAN", "program": "The DFT code and BoltzTraP2 26.3.1", "known_error": "In our tests on 28 metals, its plasma frequencies missed the measured ones by 13% in the median and were mostly too high, most of all in the magnets Fe and FeSn, at 1.7 and 2.6 times the measured."}, "notes": ["BoltzTraP2 interpolated the bands from 104 irreducible k-points. The sums over the Fermi surface are at 300 K, without spin–orbit coupling. The plasma frequency is Drude's, unscreened. All electrons are taken to have one mean free path λ, which isn't calculated. Correlations that make electrons heavier are left out.", "These are the figures of the magnetic order that is given, and can change much with that order.", "The remaining notes are on the crystal's structure and ground state.", "r²SCAN puts the magnetic metals Cr, Fe and Co too low in energy beside many of their compounds, so one that has been made can seem unstable, most of all where that element is among its competing phases.", "The magnetic orders were compared without spin–orbit coupling, which is strong on W, and can change which is lowest.", "r²SCAN can give a metal moments that are too large, or that the real one lacks, and can choose the wrong order."], "values": {"plasma_frequency_eV": 3.2, "rms_fermi_velocity_1e5_m_per_s": 2.9, "resistivity_times_mean_free_path_1e-16_ohm_m2": 15.0, "spin_polarisation_of_current_percent": 10}, "structure": {"cell": {"a": 6.691}, "sites": [["W", "4a", 0, 0, 0], ["Fe", "16e", 0.6256, 0.6256, 0.6256], ["Rh", "4c", 0.25, 0.25, 0.25]], "relaxed_in": "r²SCAN", "starting_structure": "a calculated one from the Alexandria database"}, "ground_state": {"method": "r²SCAN", "program": "dft", "energy_above_hull_meV_per_atom": 179, "magnetic_order": "ferrimagnetic"}, "notes_on_the_results": {"notes": ["The mean plasma frequency is 2.38 eV for the majority spin and 2.14 eV for the minority spin, which add in squares. In these sums the two spins have 0.20 and 0.38 states per eV and atom, with root-mean-square velocities of 3.66 and 2.40 × 10⁵ m/s. With one relaxation time, the current's spin polarisation is 10%, in favour of the majority spin."]}, "run_times": {"this_property": ["r²SCAN single point with band energies, 2 runs (6 atoms, 11×11×11 k-mesh, spin-polarised): 24 s (bands at 45 k-points) and 30 s (bands at 104 k-points) on 4 vCPUs (AMD EPYC).", "r²SCAN single point with band energies (6 atoms, 11×11×11 k-mesh, bands at 320 k-points, spin-polarised): 24 s on 16 vCPUs (AMD EPYC).", "BoltzTraP2, band interpolation and Boltzmann transport, 2 runs (6 atoms, 13 bands): 6 s (45 irreducible k-points) and 6 s (104 irreducible k-points) on 4 vCPUs (AMD EPYC).", "Together these used 11 vCPU-minutes."]}}